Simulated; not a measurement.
{"formula": "C20H20CoN6O10", "space_group": "P-1", "property": "orbital make-up of the electronic states", "method": {"name": "r²SCAN+rVV10, with Löwdin's projections of the states", "program": "our DFT code", "known_error": "In our tests on 61 crystals, our DFT code and VASP agreed within 0.05 eV on a centre and 1 point on a share nine times in ten, but another choice of orbitals often changes a share by 10 to 60% of itself, and typically moves a centre by 0.1 eV, or by 0.3 for an early metal's d and 0.7 for a metal's p."}, "notes": ["Our DFT code projects the states on free atoms' orbitals, made orthogonal by Löwdin's method, and our own script averages over energy, so counts and shares are approximate.", "A shell's centre is the mean energy of the middle 80% of its filled states, over all its element's atoms, and its marks are the means around their 10% and 90% points. Its count includes its share of the bonds, so a formally empty shell has one too.", "Energies are from the valence-band top, and states are counted down to −12 eV. A shell may have gaps between its marks, so its centre is a mean and needn't be a level. Weight in a distant band can pull a mark far out, and the centre too.", "The shares of the highest filled and the lowest empty state are means over any states that are degenerate with them. Those within 0.3 eV can differ, since a flatter band nearby can outweigh that state.", "The rest of the states lies in shells that aren't named, such as most elements' outer s, or in no orbital, as between the atoms. Most metals' empty p shells aren't projected on, so their neighbours' counts and shares take in part of that weight.", "The remaining notes are on the crystal's structure and ground state.", "Without a U, the gap in r²SCAN+rVV10 of a compound with moments on an open d shell can be several times too narrow.", "r²SCAN+rVV10 can choose the wrong magnetic order, or give one to a crystal that really has none."], "caution": "Some of these results are doubtful; see the notes after them.", "values": {"filled_shells": {"Co 3d": {"electrons_per_atom": 7.2, "centre_eV": -1.81, "lower_mark_eV": -5.0, "upper_mark_eV": -0.1}, "C 2p": {"electrons_per_atom": 2.6, "centre_eV": -6.11, "lower_mark_eV": -10.7, "upper_mark_eV": -2.2}, "O 2p": {"electrons_per_atom": 4.6, "centre_eV": -4.91, "lower_mark_eV": -9.4, "upper_mark_eV": -2.4}, "N 2p": {"electrons_per_atom": 3.0, "centre_eV": -6.9, "lower_mark_eV": -11.0, "upper_mark_eV": -2.8}, "H 1s": {"electrons_per_atom": 0.6, "centre_eV": -7.76, "lower_mark_eV": -11.1, "upper_mark_eV": -5.0}}, "shares_within_0.3_eV_of_the_valence_band_top_percent": {"Co 3d": 92, "O 2p": 4, "C 2p": 2, "N 2p": 1, "the rest": 1}, "shares_within_0.3_eV_of_the_conduction_band_bottom_percent": {"O 2p": 42, "C 2p": 32, "N 2p": 23, "Co 3d": 1, "the rest": 2}, "shares_of_the_highest_filled_state_percent": {"Co 3d": 90, "O 2p": 6, "C 2p": 3, "the rest": 1}, "shares_of_the_lowest_empty_state_percent": {"O 2p": 41, "C 2p": 35, "N 2p": 22, "the rest": 3}, "other_spins_edge_below_the_valence_band_top_eV": 0.38, "other_spins_edge_above_the_conduction_band_bottom_eV": 0.0, "top_and_bottom_have_opposite_spins": false}, "structure": {"cell": {"a": 5.573, "b": 7.725, "c": 12.499, "alpha": 78.4, "beta": 89.89, "gamma": 88.98}, "sites": [["Co", "1a", 0, 0, 0], ["C", "2i", 0.0594, 0.6195, 0.1254], ["C", "2i", 0.1756, 0.9978, 0.2297], ["C", "2i", 0.2167, 0.894, 0.43], ["C", "2i", 0.2853, 0.5083, 0.8882], ["C", "2i", 0.2986, 0.3365, 0.9426], ["C", "2i", 0.312, 0.8958, 0.3265], ["C", "2i", 0.3344, 0.8085, 0.5236], ["C", "2i", 0.3527, 0.2838, 0.591], ["C", "2i", 0.4491, 0.2769, 0.4891], ["C", "2i", 0.4743, 0.1967, 0.6836], ["O", "2i", 0.0055, 0.9137, 0.7508], ["O", "2i", 0.133, 0.4457, 0.4029], ["O", "2i", 0.248, 0.9864, 0.135], ["O", "2i", 0.2894, 0.9121, 0.9157], ["O", "2i", 0.389, 0.3372, 0.3024], ["N", "2i", 0.0579, 0.5333, 0.846], ["N", "2i", 0.0816, 0.2578, 0.9339], ["N", "2i", 0.3148, 0.3597, 0.3914], ["H", "2i", 0.0099, 0.3509, 0.1979], ["H", "2i", 0.0473, 0.9623, 0.434], ["H", "2i", 0.2422, 0.6368, 0.1484], ["H", "2i", 0.1856, 0.3549, 0.5965], ["H", "2i", 0.2058, 0.9051, 0.8465], ["H", "2i", 0.2637, 0.8093, 0.6043], ["H", "2i", 0.4132, 0.6126, 0.8763], ["H", "2i", 0.4475, 0.2648, 0.9866], ["H", "2i", 0.4416, 0.9725, 0.897], ["H", "2i", 0.402, 0.2012, 0.7635]], "relaxed_in": "r²SCAN+rVV10", "starting_structure": "a measured one from the Crystallography Open Database"}, "ground_state": {"method": "r²SCAN+rVV10", "program": "our DFT code", "energy_above_hull_meV_per_atom": 295, "magnetic_order": "ferromagnetic", "kind_of_order_is_decided_in_this_method": false}, "notes_on_the_results": {"notes": ["What a shell has below the lowest energy that is counted, as in the 2s bands of N, O and F, is left out, so its count can be short. That limit may run through a band here, so the marks and centres of C 2p, N 2p and H 1s may depend on it.", "The remaining notes are on the crystal's structure and ground state.", "Its volume ends 6% smaller than in the measured structure from which it began. The calculation leaves out thermal and zero-point expansion.", "The magnetic order is undecided, since the lowest states are too close to rank with confidence."]}, "run_times": {"this_property": ["Our DFT code, r²SCAN+rVV10 single point with density of states (57 atoms, 72 k-points, 400-point k-mesh for the density of states, spin-polarised): 9.2 min on 32 vCPUs (Intel Xeon)."]}}